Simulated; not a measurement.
{"formula": "SrPd6SiAs3", "space_group": "P-6m2", "property": "optical response and colour of a metal", "method": {"name": "r²SCAN", "program": "dft", "known_error": "In our tests on 21 metals, its reflectance near 633 nm missed the measured one by 4 percentage points in the median, but by 19 to 28 in copper, TiN and AuAl₂, and in an earlier test by 38 in VN."}, "notes": ["The spectrum is that of independent particles, without local fields or spin–orbit coupling. The free electrons' damping isn't calculated, but taken as 0.1 eV. The transitions between bands are smeared by 0.1 eV, and their lifetimes, which would smooth peaks and dips, are left out.", "A reflectance is a flat surface's at normal incidence, and the colour is that of its mirror reflection in daylight. They and ε are means over polarisations. The film is free-standing and has that mean ε, and the sunlight is AM1.5G. The sphere is far smaller than the wavelength, and a value for a range is a mean over photon energy.", "The lowest plasmon is taken as the first energy at which ε₁ rises through zero with an ε₂ under 2, or under 5 if that zero is sharp. The strongest peak of energy loss can lie far higher. Over 8 eV ε₁ often grazes zero, so the plasmon can be many eV wide, and another zero could have counted. Its energy hasn't been tested against measurement."], "structure": {"cell": {"a": 7.35, "c": 3.948}, "sites": [["Sr", "1a", 0, 0, 0], ["Pd", "3j", 0.5319, 0.4681, 0], ["Pd", "3k", 0.2055, 0.7945, 0.5], ["Si", "1c", "1/3", "2/3", 0], ["As", "3k", 0.8117, 0.1883, 0.5]], "relaxed_in": "r²SCAN", "starting_structure": "a calculated one from the Open Quantum Materials Database"}, "values": {"unscreened_plasma_energy_of_free_electrons_eV": 3.32, "least_unscreened_plasma_energy_over_polarisations_eV": 3.26, "polarisation_of_plasmon_and_onset": "none, as they are those of the mean ε", "lowest_plasmon_eV": 16.01, "interband_onset_eV": null, "reflectance_percent": {"450 nm": 47, "550 nm": 53, "633 nm": 56, "650 nm": 57}, "permittivity_at_633_nm": {"ε1": -5.2, "ε2": 14}, "interband_ε2": {"0.5 eV": 76, "0.75 eV": 55, "1 eV": 37, "1.25 eV": 33, "1.5 eV": 24, "2 eV": 14, "3 eV": 9.9, "5 eV": 6.7}, "plasmonic_quality_−ε1/ε2_at_633_nm": 0.37, "colour_CIELAB": {"L*": 77, "a*": 1, "b*": 6, "C*": 6}, "sunlight_absorbed_by_an_opaque_piece_percent": 40, "daylight_through_a_10_nm_film_percent": 33, "width_of_hyperbolic_range_eV": 0.0, "absorption_of_a_small_sphere_in_water_um2_per_um3": {"400 to 700 nm": 21, "700 to 1350 nm": 5.5}, "mean_interband_ε2_from_800_to_2500_nm": 44}, "ground_state": {"method": "r²SCAN", "program": "dft", "energy_above_hull_meV_per_atom": 62, "magnetic_order": "none"}, "notes_on_the_results": {"notes": ["The free electrons' plasma energy is 3.32 eV (3.3 across c and 3.4 along c). The mean ε₁ first rises through zero at 2.55 eV, but with an ε₂ of 11 that is too damped to count as a plasmon. The lowest zero that is sharp, or has little loss, is the plasmon at 16.01 eV.", "The mean ε₂ of the transitions between bands is already over 1 at 0.3 eV, the lowest energy that is looked at, so no onset is given. A clear window, in which it stays under 1 just above the plasmon, is looked for only where the plasmon lies under 5 eV.", "At 633 nm, by axis, ε is −7.2 + 16i across c and −1.3 + 10i along c. Depending on the polarisation, it reflects 61% across c and 46% along c, a contrast of 15 points.", "The absorption of a small sphere of it in water has no strong, clear peak between 0.5 and 5 eV, but rises to 65 μm² per μm³ by 5 eV. The sphere's plasmon needs ε₁ near −3.5 and a small ε₂.", "From 4.63 eV to 5.85 eV, ε₁ is negative for one polarisation and positive for another, and that is the widest of several such stretches. But to count as hyperbolic it has to be larger in size than ε₂ in both, and no such range is 0.05 eV wide. Within that stretch it comes nearest at 4.81 eV, where ε is 0.32 + 6.6i across c and −0.44 + 8.8i along c."]}, "run_times": {"this_property": ["r²SCAN single point with independent-particle optics (11 atoms, 396 k-points, 176 bands, k·p interpolation between the k-points): 1.9 min on 4 vCPUs (AMD EPYC)."]}}